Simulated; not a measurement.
{"formula": "SrHg", "space_group": "Pm-3m", "property": "Bader charges", "method": {"name": "r²SCAN, with Bader's analysis of the density", "program": "our DFT code", "known_error": "In our tests on over 100 crystals, our DFT code's and VASP's mean charges of an element differed by 0.01 e in the median, and by about 0.3 e at most, in perchlorates, where our DFT code's match a calculation with all the electrons."}, "notes": ["A Bader charge is not an oxidation state: in a salt it's usually smaller, and in an alloy it also counts how the atoms share the space.", "Our own script averages the atoms' charges, and gives any maximum of the density on a bond between two like atoms of a non-metal or metalloid to those atoms.", "Electrons between the atoms, as in an electride, count as an atom's unless the density has a maximum there.", "The values leave out spin–orbit coupling."], "caution": "The crystal's structure or ground state is in some doubt; see the notes after the results.", "structure": {"cell": {"a": 3.969}, "sites": [["Sr", "1a", 0, 0, 0], ["Hg", "1b", 0.5, 0.5, 0.5]], "relaxed_in": "r²SCAN", "starting_structure": "a measured one from the Crystallography Open Database"}, "values": {"mean_charges_e": {"Sr": 1.31, "Hg": -1.31}, "mean_basin_volumes_Å3": {"Sr": 21.4, "Hg": 41.1}}, "ground_state": {"method": "r²SCAN", "program": "our DFT code", "energy_above_hull_meV_per_atom": 0, "magnetic_order": "none"}, "notes_on_the_results": {"notes": ["The remaining notes are on the crystal's structure and ground state.", "Learned potentials relaxed some other structures of this formula and put them higher, and DFT didn't calculate them, so one may still be lower."]}, "run_times": {"this_property": ["Our DFT code, r²SCAN single point with Bader charges (2 atoms, 3,456 k-points): 5 s on 4 vCPUs (AMD EPYC)."]}}